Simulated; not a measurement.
{"formula": "Rb2PbP2S6", "space_group": "R-3m", "property": "effective masses", "method": {"name": "r²SCAN+rVV10 without spin–orbit coupling or phonons, as the bare bands' conductivity masses, averaged over each edge's carriers at 300 K", "program": "The DFT code and BoltzTraP2 26.3.1", "known_error": "Without spin–orbit coupling, masses in compounds of Tl, Pb, Bi, Po or At can be far off, and in our tests on two lead chalcogenides were about four times the measured ones or more."}, "notes": ["A carrier's mass is the harmonic mean over directions.", "The distance to the next band is the least at one k-point, among the states within 0.1 eV of the edge.", "Spin–orbit coupling on its heavy atoms can change the masses markedly.", "The remaining notes are on the crystal's structure and ground state.", "The ground state's two gaps alone don't show whether spin–orbit coupling has inverted the bands.", "Without spin–orbit coupling, the gap in r²SCAN+rVV10 of a compound of Pb, Bi or Po can be far wider than the real one, as it is in PbTe and Bi₂Te₃.", "With spin–orbit coupling a gap in r²SCAN+rVV10 is usually too narrow, unless the bands are inverted, so it needn't be nearer the real one than the gap without."], "values": {"electron_mass_mₑ": 0.17, "electron_masses_by_direction_mₑ": {"in the ab plane": 0.26, "along c": 0.095}, "electron_density_of_states_mass_mₑ": 0.18, "effective_density_of_conduction_states_at_300_K_per_cm3": 1.8e+18, "conduction_bottom_at": "Γ", "distance_to_the_next_conduction_band_eV": 1.04, "hole_mass_mₑ": 0.19, "hole_masses_by_direction_mₑ": {"in the ab plane": 0.31, "along c": 0.1}, "hole_density_of_states_mass_mₑ": 0.2, "effective_density_of_valence_states_at_300_K_per_cm3": 2.2e+18, "valence_top_at": "Γ", "distance_to_the_next_valence_band_eV": 0.03}, "structure": {"cell": {"a": 7.002, "c": 21.75}, "sites": [["Rb", "6c", 0, 0, 0.2257], ["Pb", "3a", 0, 0, 0], ["P", "6c", 0, 0, 0.4471], ["S", "18h", 0.1625, 0.8375, 0.5733]], "relaxed_in": "r²SCAN+rVV10", "starting_structure": "a calculated one from the Alexandria database"}, "ground_state": {"method": "r²SCAN+rVV10", "program": "dft", "energy_above_hull_meV_per_atom": 73, "magnetic_order": "none"}, "run_times": {"this_property": ["r²SCAN+rVV10 single point with band energies, 6 runs (11 atoms, 108 k-points): from 3 s (bands at 28 k-points) to 18 s (bands at 320 k-points) on 16 vCPUs, summing to 69 s.", "BoltzTraP2, band interpolation and Boltzmann transport (11 atoms, 3 bands, 224 irreducible k-points): 7 s on 4 vCPUs (AMD EPYC).", "Together these used 19 vCPU-minutes."]}}